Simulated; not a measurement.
{"material": "amorphous Sb₂₄Te₇₆", "family": "infrared chalcogenide glasses", "design": {"base": "Te", "second": "Sb", "second_percent": 24, "third": null, "third_percent": 0, "fourth": null, "fourth_percent": 0}, "nominal_atomic_percent": {"Sb": 24.0, "Te": 76.0}, "method": "One cell of this glass. A learned potential (a NEP) made a melt of about 100 atoms at 1400 K. The DFT code then cooled it on r²SCAN+rVV10's own forces, from 1200 to 300 K at 14 K/ps under 0.3 GPa, at Γ, with large-core PAW datasets, a cutoff of 300 eV, a smearing of 0.15 eV, steps of 12 fs and a loose convergence of the electrons. It then relaxed the atoms and the volume at 0 K, with its usual datasets. One cell's values scatter about the glass's. The load was chosen to bring six trial glasses near their measured densities when a learned potential cooled them. So fast a quench leaves more disorder than a real glass has, and the composition may really crystallise or unmix. The DFT code calculated the cells in r²SCAN+rVV10 at Γ, without spin. A cell counts as relaxed if no force is over 0.15 eV/Å. A learned potential proposes how the ions follow a strain or a field, and directions in which it slides are pinned. That can leave one cell's modulus a fifth too high. The moduli are Voigt's averages, an upper bound. Neighbours are counted within 0.4 Å of the sum of their covalent radii but not across four-membered rings, and their means are over the atoms. The mean bond length averages each kind of bond's median. The formation energy is from the elements' crystals, in the same build and at the same cutoff but on their own k-meshes, with no correction. The electrons' responses are plain r²SCAN's. ε∞ and the Born charges are by perturbation theory, on a shifted 2×2×2 mesh. The spectrum is the DFT code's, of independent electrons on a 2×2×2 mesh, with the empty bands raised by HSE06's shift. Tauc's line is fitted where α is 100,000 to 400,000 per cm. The index is at 1550 nm, from that spectrum alone. The index leaves out the defects' absorption, below the Tauc gap or under 0.25 eV in r²SCAN. From that cut up to the foot of the range of Tauc's fit, or to 0.2 eV above the cut if that is higher, ε₂ is capped by a curve of Tauc's form, (1 − cut/E)², which is scaled to meet the spectrum there, so that ε₂ falls to zero with no step. That shape is a choice. The cut, and the share of ε₂ that the cap keeps, are the whole glass's. A nearly gapless cell's index can be a fifth from the others'. In plain r²SCAN this cell's gap is 0.66 eV at Γ, but 0.50 eV on the spectrum's mesh, so a gap at Γ overstates its band gap.", "check_against_measurements": "None of these values has been checked against measurements.", "atoms_in_the_cell": {"Sb": 24, "Te": 76}, "density_g_per_cm3": 5.738, "youngs_modulus_gpa": null, "mean_coordination": 2.36, "mean_bond_length_angstrom": 2.847, "formation_energy_ev_per_atom": 0.047, "static_dielectric_constant": 34.271, "refractive_index": 4.614, "tauc_gap_ev": 0.701, "bulk_modulus_gpa": null, "shear_modulus_gpa": null, "electronic_dielectric_constant": 17.8, "hse06_gap_between_levels_at_gamma_ev": 0.92, "failures": [], "structure_relaxed_by_dft": {"cubic_cell_side_angstrom": 15.4, "positions_angstrom": {"Sb": [[10.197, 11.613, 2.359], [13.953, 4.171, 7.993], [8.313, 6.603, 0.762], [0.393, 8.168, 2.531], [0.995, 5.317, 3.155], [5.474, 5.82, 2.681], [2.08, 7.323, 14.179], [7.736, 3.06, 7.56], [5.223, 13.657, 0.042], [7.745, 9.539, 5.008], [7.904, 2.531, 1.285], [12.367, 8.297, 0.9], [3.33, 13.706, 10.959], [5.819, 1.415, 6.045], [15.372, 8.412, 6.824], [11.811, 1.294, 6.739], [7.718, 7.709, 9.323], [12.719, 12.32, 13.952], [9.713, 13.217, 9.62], [11.52, 4.473, 13.945], [12.147, 10.312, 5.452], [6.39, 0.413, 12.146], [9.31, 13.935, 14.125], [2.641, 0.398, 3.751]], "Te": [[0.798, 5.477, 6.806], [3.653, 8.983, 12.429], [1.058, 13.404, 9.245], [10.503, 5.385, 8.125], [14.118, 4.906, 14.867], [7.902, 0.055, 9.372], [14.431, 11.318, 6.826], [1.796, 3.872, 0.824], [12.42, 5.249, 11.379], [13.832, 14.743, 4.173], [15.18, 5.101, 11.661], [12.667, 10.841, 9.183], [5.514, 3.029, 2.685], [6.338, 5.447, 6.971], [7.718, 4.384, 14.55], [3.47, 2.629, 7.034], [5.079, 1.05, 14.791], [8.388, 11.309, 8.016], [10.96, 9.952, 11.63], [2.932, 6.063, 9.094], [14.514, 12.791, 11.134], [6.384, 3.599, 10.014], [8.315, 10.026, 10.996], [11.562, 2.421, 1.848], [9.981, 8.124, 7.575], [10.554, 7.145, 14.394], [10.54, 10.811, 14.97], [14.921, 1.589, 7.37], [1.293, 13.706, 5.164], [4.955, 6.868, 11.179], [7.573, 6.212, 4.636], [12.101, 4.234, 5.853], [5.065, 11.758, 9.885], [13.439, 1.307, 12.842], [11.757, 13.805, 7.793], [7.832, 14.125, 1.14], [4.157, 5.524, 14.894], [1.547, 15.049, 1.28], [0.188, 2.335, 11.345], [8.949, 1.155, 13.05], [11.923, 14.716, 15.262], [5.602, 9.784, 3.1], [2.553, 8.756, 8.722], [12.927, 11.717, 3.139], [3.435, 5.558, 4.582], [3.914, 2.116, 9.667], [14.178, 8.711, 14.02], [8.532, 12.266, 5.289], [0.288, 14.347, 13.255], [0.605, 8.852, 10.902], [6.487, 13.042, 12.806], [2.391, 12.43, 13.288], [4.047, 11.607, 7.22], [12.569, 15.32, 10.41], [15.19, 1.776, 1.238], [5.156, 9.131, 6.819], [14.997, 1.881, 4.488], [3.714, 4.044, 12.521], [1.926, 9.109, 4.68], [9.971, 8.886, 3.074], [9.621, 3.975, 3.043], [11.082, 2.151, 9.332], [9.296, 0.691, 5.225], [3.149, 11.87, 3.912], [13.133, 5.688, 1.947], [2.566, 1.638, 13.358], [14.909, 11.047, 15.235], [13.233, 7.744, 4.98], [13.656, 8.235, 9.533], [4.931, 14.116, 3.311], [10.952, 15.337, 3.201], [6.579, 8.257, 14.642], [6.866, 10.561, 0.728], [8.991, 5.678, 10.802], [5.924, 14.525, 7.674], [2.589, 9.042, 0.897]]}}, "notes_on_the_results": {"why_null": "Values of youngs_modulus_gpa, bulk_modulus_gpa and shear_modulus_gpa that aren't known to be sound are left out."}, "run_times": ["melt and quench on a learned NEP in LAMMPS, and an anneal on PET-MAD-S 1.6, of which only 4 hot melts are used here, 6 runs (100 atoms): 1,044 to 1,622 s each on 4 vCPUs (AMD EPYC).", "r²SCAN+rVV10 dynamics in the DFT code, for one of a quench's four stages, 16 runs (100 atoms): 2,402 to 10,205 s each on 16 vCPUs (AMD EPYC, Intel Xeon).", "r²SCAN+rVV10 relaxation, 4 runs (100 atoms): 96 to 451 s each on 8 vCPUs (AMD EPYC, Intel Xeon).", "r²SCAN+rVV10 elastic constants in the DFT code, with the ions' moves proposed by the learned potential PET-MAD-S 1.6, 4 runs (100 atoms): 241 to 553 s each on 16 vCPUs (AMD EPYC, Intel Xeon).", "r²SCAN optical spectrum and HSE06 levels in the DFT code, 4 runs (100 atoms): 190 to 522 s each on 16 vCPUs (Intel Xeon).", "r²SCAN response to a field in the DFT code, 4 runs (100 atoms): 813 to 1,575 s each on 16 vCPUs (Intel Xeon).", "r²SCAN+rVV10 force constants in the DFT code, along moves proposed by the learned potential PET-MAD-S 1.6, 4 runs (100 atoms): 143 to 424 s each on 16 vCPUs (AMD EPYC, Intel Xeon)."]}